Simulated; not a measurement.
{"formula": "Ca2Ge", "space_group": "Pnma", "property": "point defect", "of": {"defect": "interstitial Ca"}, "method": {"name": "HSE06 supercell at one k-point, with the atoms held where r²SCAN left them after a search in PBEsol, and corrected for its size", "program": "VASP 6.6.1, with our DFT code for the band gap and the permittivities, and pydefect 0.10.1 for the correction", "known_error": "This sort of defect wasn't checked systematically, but donors' levels deeper than 0.1 eV were 0.3 eV from measured ones on average, and anion vacancies' 0.5 eV."}, "notes": ["Charges from +2 to 0 were calculated, in a supercell of 48 atoms whose images lie 11.8 Å apart. There, at one mean-value k-point, away from Γ, VASP relaxed eight defect structures with PBEsol, and then, with r²SCAN, the best at each charge that the defect held. A relaxation stops, often at its first step in the second functional, once it is predicted to gain under 4 meV more in the first or 8 meV in the second, and that gain is counted. One that runs out of steps may have up to 50 meV left. The size correction (after Kumagai and Oba) uses a static permittivity of 23 to 27 by axis.", "Only its likeliest places were calculated, so a lower one may have been missed. Only the nearest neighbours are listed, so longer bonds may be left out.", "A shallow level's depth isn't the hybrid's own, since the model takes its mass and permittivity from the study in r²SCAN."], "caution": "Some of these results are doubtful; see the notes after them.", "structure": {"cell": {"a": 7.654, "b": 4.832, "c": 9.015}, "sites": [["Ca", "4c", 0.0188, 0.25, 0.1768], ["Ca", "4c", 0.1531, 0.25, 0.5757], ["Ge", "4c", 0.2536, 0.25, 0.8966]], "relaxed_in": "r²SCAN", "starting_structure": "a calculated one from the Materials Project"}, "values": {"host_band_gap_eV": 0.74, "stable_charges": [2, 1, 0], "further_charges_may_be_stable": true, "transition_levels": [{"charges": "+2/+1", "above_valence_band_eV": 0.71, "below_conduction_band_eV": 0.03, "kind": "shallow donor"}, {"charges": "+1/0", "above_valence_band_eV": 0.74, "below_conduction_band_eV": 0.0, "kind": "shallow donor"}]}, "ground_state": {"method": "r²SCAN", "program": "our DFT code", "energy_above_hull_meV_per_atom": 0, "magnetic_order": "none"}, "notes_on_the_results": {"notes": ["VASP then ran HSE06 on two of the defect's structures and on the perfect cell, with the atoms held. Those are the states that were stable in r²SCAN or might become so, and the hybrid hasn't tested any other charge. The valence-band top is the perfect cell's highest level, moved by r²SCAN's step from its k-point to the true top, and the gap of 0.7 eV is HSE06's by our DFT code.", "As the Fermi level rises through the gap, the defect's charge goes from +2 to +1, then 0. (+2/+1) is shallow: no deeper state of its electron was found, and a hydrogen-like model with a calculated band mass of 0.31 free-electron masses binds it by roughly 0.028 eV. (+1/0) is shallow: no deeper state of its electron was found, and a hydrogen-like model with a calculated band mass of 0.31 free-electron masses binds it by under 0.01 eV. No negative state was found to be stable in the gap.", "Counting from the valence-band top, the study from r²SCAN's energies, in the same gap, has (+2/+1) shallow, about 0.028 eV from the conduction-band bottom by a hydrogen-like model; (+1/0) shallow, under 0.01 eV from the conduction-band bottom by a hydrogen-like model.", "At a charge of +2, it has 4 Ca at 2.77 to 3.11 Å and 4 Ge at 2.80 to 3.07 Å.", "In HSE06 some of the charge is in a band at a charge of +1, so that state is left out.", "No run was made at a negative charge, since the search stops where PBEsol shows no level of the defect's own for more electrons, so such a state isn't ruled out.", "These further numbers aren't settled. A state at a charge of +1 isn't counted, since some of the charge is in a band. If it is counted, then by HSE06's own states, at +2 and +1, (+2/+1) lies 0.07 eV inside the conduction band. The energy of so spread an electron depends on the cell. At its one k-point, the perfect crystal's lowest empty level lies 0.46 eV above the conduction-band bottom, and the electron gains up to 0.10 eV by exchange with itself.", "Another form of this crystal is 1 meV per atom lower, so this one may be unstable to a distortion that this supercell can't hold.", "The remaining notes are on the crystal's structure and ground state.", "At its size, the gap in r²SCAN is typically 20 to 40% too narrow, by our tests, and can be under half the real one."]}, "run_times": {"this_property": ["Our DFT code, r²SCAN single point (12 atoms, 45 k-points): 9 s on 4 vCPUs (AMD EPYC).", "Our DFT code, HSE06 single point with band energies (12 atoms, 54 k-points, bands at 3 k-points): 2.9 min on 16 vCPUs (AMD EPYC).", "Our DFT code, r²SCAN single point with band energies (12 atoms, 72 k-points, bands at 4 k-points): 10 s on 4 vCPUs (AMD EPYC).", "Our DFT code, r²SCAN DFPT Γ-point phonons, permittivity and Born charges with their ground state (12 atoms, 120 k-points, further k-points of its own for the field's response): 1.8 min on 16 vCPUs (AMD EPYC).", "pydefect, finite-size charge corrections, 8 runs: 2 s each on 4 vCPUs (AMD EPYC), summing to 16 s.", "Its runs, timed or not, include those on the perfect crystal, and the semilocal search for the defect's structures."]}}